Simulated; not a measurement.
{"formula": "In3GaSb4", "space_group": "P-43m", "property": "Mössbauer parameters", "of": {"nucleus": "121Sb"}, "method": {"name": "r²SCAN+rVV10", "program": "dft", "known_error": "In our tests its isomer shifts missed 16 measured ones by 0.5 mm/s on average, and its quadrupole couplings missed 83 measured ones of various elements, three of them Sb's, by 10% in the median."}, "notes": ["The parameters are for atoms at rest. Velocities are for the γ ray of 37.13 keV. The coupling is eQVzz, for the ground level's tabulated quadrupole moment Q of −543 mb (Stone, IAEA, INDC(NDS)-0833, 2021).", "The isomer shift is against InSb, from the density at the nucleus by a straight line that is fitted to the measured shifts of 16 sites. In our tests that line put InSb itself at +0.47 mm/s, and not at zero. How well it ranks similar crystals hasn't been tested.", "Spin–orbit coupling is left out, which can move the gradients at and beside In and Sb. In our tests it moved some heavy elements' by next to nothing, and Bi's in Bi₂Se₃ by over half.", "The remaining notes are on the crystal's structure and ground state.", "With spin–orbit coupling a gap in r²SCAN+rVV10 is usually too narrow, so it needn't be nearer the real one than the gap without."], "caution": "The crystal's structure or ground state is in some doubt; see the notes after the results.", "values": {"sites": {"Sb": {"isomer_shift_mm_per_s": 0.52, "quadrupole_coupling_mm_per_s": -1.62, "Vzz_1e21_V_per_m2": 3.7, "asymmetry": 0, "Vzz_axis": "along ⟨111⟩ (towards a neighbouring Ga)"}}}, "structure": {"cell": {"a": 6.418}, "sites": [["In", "3c", 0, 0.5, 0.5], ["Ga", "1a", 0, 0, 0], ["Sb", "4e", 0.2409, 0.2409, 0.2409]], "relaxed_in": "r²SCAN+rVV10", "starting_structure": "an ordered model of a disordered alloy, made by putting other elements into a structure from the Materials Project or the Crystallography Open Database and relaxing it with the learned potential PET-OMat"}, "ground_state": {"method": "r²SCAN+rVV10", "program": "dft", "energy_above_hull_meV_per_atom": 12, "magnetic_order": "none"}, "notes_on_the_results": {"notes": ["By Löwdin's projections, Sb's valence shell holds 1.46 s and 3.47 p electrons, of which the p orbital along the axis of Vzz holds 1.13 electrons, and the two across it 1.17 each on average. These counts move charge from anions to cations, so they compare only between sites with like neighbours, and to about 0.03 electron. In our tests an imbalance of under 0.2 electron followed the gradient poorly. In a few test crystals an s electron was worth about −19 mm/s of shift, and a p electron +1.", "The remaining notes are on the crystal's structure and ground state.", "Another structure of this formula, one from Alexandria in space group I-42m, lies 7 meV per atom below the crystal.", "In r²SCAN+rVV10, a gap as narrow as this crystal's is often half the real one, or less."]}, "run_times": {"this_property": ["r²SCAN+rVV10 single point with electric field gradients (8 atoms, 128 k-points): 10 s on 4 vCPUs (AMD EPYC).", "r²SCAN+rVV10 single point (8 atoms, 128 k-points): 13 s on 4 vCPUs (AMD EPYC).", "Together these used 92 vCPU-seconds."]}}